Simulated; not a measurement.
{"formula": "Co2AlGe", "space_group": "P4/mmm", "property": "orbital make-up of the electronic states", "method": {"name": "r²SCAN, with Löwdin's projections of the states", "program": "our DFT code", "known_error": "In our tests on 61 crystals, our DFT code and VASP agreed within 0.05 eV on a centre and 1 point on a share nine times in ten, but another choice of orbitals often changes a share by 10 to 60% of itself, and typically moves a centre by 0.1 eV, or by 0.3 for an early metal's d and 0.7 for a metal's p."}, "notes": ["Our DFT code projects the states on free atoms' orbitals, made orthogonal by Löwdin's method, and our own script averages over energy, so counts and shares are approximate.", "A shell's centre is the mean energy of the middle 80% of its filled states, over all its element's atoms, and its marks are the means around their 10% and 90% points. Its count includes its share of the bonds, so a formally empty shell has one too.", "Energies are from the Fermi level, and states are counted down to −12 eV, or −17 for Al 3p, Ge 4s and Ge 4p. A shell may have gaps between its marks, so its centre is a mean and needn't be a level. Weight in a distant band can pull a mark far out, and the centre too.", "Densities of states are of both spins, and are converged to about 5%, except beside narrow peaks and in dips. Those at the Fermi level are averaged over about 0.1 eV, so beside a steep edge they take in its tail.", "The rest of the states lies in shells that aren't named, such as most elements' outer s, or in no orbital, as between the atoms. Most metals' empty p shells aren't projected on, so their neighbours' counts and shares take in part of that weight.", "The remaining notes are on the crystal's structure and ground state.", "r²SCAN puts the magnetic metals Cr, Fe and Co too low in energy beside many of their compounds, so one that has been made can seem unstable, most of all where that element is among its competing phases.", "r²SCAN can give a metal moments that are too large, or that the real one lacks, and can choose the wrong order."], "structure": {"cell": {"a": 2.869, "c": 5.647}, "sites": [["Co", "2g", 0, 0, 0.2586], ["Al", "1c", 0.5, 0.5, 0], ["Ge", "1d", 0.5, 0.5, 0.5]], "relaxed_in": "r²SCAN", "starting_structure": "a calculated one from the Alexandria database"}, "values": {"filled_shells": {"Co 3d": {"electrons_per_atom": 8.1, "centre_eV": -2.09, "lower_mark_eV": -4.4, "upper_mark_eV": -0.9}, "Al 3p": {"electrons_per_atom": 2.3, "centre_eV": -4.6, "lower_mark_eV": -9.2, "upper_mark_eV": -1.4}, "Ge 4s": {"electrons_per_atom": 1.3, "centre_eV": -10.26, "lower_mark_eV": -13.1, "upper_mark_eV": -5.5}, "Ge 4p": {"electrons_per_atom": 2.9, "centre_eV": -5.26, "lower_mark_eV": -9.5, "upper_mark_eV": -1.8}}, "states_at_the_fermi_level_per_eV_per_atom": 0.29, "mean_states_per_eV_per_atom_in_ranges_from_the_fermi_level": {"−1.5 to 0 eV": 0.99, "−0.3 to 0 eV": 0.32, "0 to 0.3 eV": 0.26, "0 to 1.5 eV": 0.43}, "shares_at_the_fermi_level_percent": {"Co 3d": 59, "Al 3p": 12, "Ge 4p": 11, "Ge 4s": 6, "the rest": 11}, "states_at_the_fermi_level_per_eV_per_atom_of_its_element": {"Co 3d": 0.34, "Al 3p": 0.14, "Ge 4s": 0.072, "Ge 4p": 0.13}}, "ground_state": {"method": "r²SCAN", "program": "our DFT code", "energy_above_hull_meV_per_atom": 77, "magnetic_order": "ferromagnetic"}, "notes_on_the_results": {"notes": ["Within 1.5 eV of the Fermi level the density of states, per eV and atom and averaged over about 0.1 eV, is highest (2.17) at the lower end of that range. Within 1.5 eV of the Fermi level it is lowest (0.18) at +0.70 eV."]}, "run_times": {"this_property": ["Our DFT code, r²SCAN single point with density of states (4 atoms, 1,008 k-points, 6,348-point k-mesh for the density of states, spin-polarised): 60 s on 4 vCPUs (AMD EPYC)."]}}